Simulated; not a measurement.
{"formula": "Rb2HgCdSb2", "space_group": "P-6m2", "property": "band gap", "method": {"name": "HSE06, without phonons or spin–orbit coupling, but for the values that name the coupling", "program": "dft", "known_error": "In our tests HSE06 closed several narrow gaps, of up to 0.3 eV, and an optical one of 0.75 eV. A zero can also be false where the real crystal has a lower symmetry."}, "notes": ["The change that spin–orbit coupling makes to the gap is from HSE06 made self-consistent with it.", "A gap that the coupling opens usually lies between inverted bands.", "The remaining notes are on the crystal's structure and ground state.", "The ground state's two gaps alone don't show whether spin–orbit coupling has inverted the bands."], "caution": "The crystal's structure or ground state is in some doubt; see the notes after the results.", "structure": {"cell": {"a": 4.835, "c": 10.729}, "sites": [["Rb", "2g", 0, 0, 0.2486], ["Hg", "1c", "1/3", "2/3", 0], ["Cd", "1f", "2/3", "1/3", 0.5], ["Sb", "1d", "1/3", "2/3", 0.5], ["Sb", "1e", "2/3", "1/3", 0]], "relaxed_in": "r²SCAN+rVV10", "starting_structure": "a calculated one from the Open Quantum Materials Database"}, "values": {"band_gap_eV": 0.0, "band_gap_with_spin_orbit_eV": 0.3}, "ground_state": {"method": "r²SCAN+rVV10", "program": "dft", "energy_above_hull_meV_per_atom": 6, "band_gap_eV": 0.0, "band_gap_with_spin_orbit_eV": 0.23, "magnetic_order": "none"}, "notes_on_the_results": {"notes": ["The valence and conduction bands overlap, by at least 0.04 eV.", "The remaining notes are on the crystal's structure and ground state.", "The ground state's bands, in r²SCAN+rVV10, touch or overlap only slightly, and that functional can close a real gap."]}, "run_times": {"this_property": ["HSE06 single point with band energies (6 atoms, 108 k-points, bands at 3 k-points): 32 s on 16 vCPUs (Intel Xeon).", "HSE06+SOC single point with band energies, 4 runs (6 atoms, 108 k-points): from 2.4 min (bands at 1 k-point) to 7.2 min (bands at 6 k-points) on 32 vCPUs (Intel Xeon), summing to 20 min.", "Together these used 11 vCPU-hours."]}}